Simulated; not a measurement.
{"formula": "KCoVS3", "space_group": "P2_1/m", "property": "relaxed structure and formation energy", "method": {"name": "r²SCAN", "program": "dft", "known_error": "On magnetic metals in our tests, it missed measured formation enthalpies by 0.08 eV per atom and volumes by 2% on average. Its competing phases and elements may have used any of our builds. Put on one zero, their energies agreed within 0.13 meV per atom in nine of ten, but about one magnetic run in fifty ended in another state."}, "notes": ["A learned potential took the relaxation's first steps, and DFT finished it. No distortion of lower symmetry was looked for, except any that an order of spins or orbitals brings, so the crystal may be unstable against one.", "The hull is built from a list of measured and predicted phases of these elements, in the same method. Most of those were relaxed by a learned potential and then loosely by DFT, which in a few left the potential's cell as it was.", "In our tests the cohesive energies of 22 transition metals missed by 0.4 eV per atom on average, and a compound carries its elements' errors in proportion.", "A label such as S1 counts that element's sites, in the structure's order.", "Our list of phases has no other structure of this formula, so none was compared.", "r²SCAN can give a metal moments that are too large, or that the real one lacks, and can choose the wrong order.", "r²SCAN puts the magnetic metals Cr, Fe and Co too low in energy beside many of their compounds, so this crystal's energy above the hull may be too high."], "caution": "Some of these results are doubtful; see the notes after them.", "structure": {"cell": {"a": 8.215, "b": 3.512, "c": 9.103, "beta": 114.49}, "sites": [["K", "2e", 0.2383, 0.25, 0.2557], ["Co", "2e", 0.0833, 0.25, 0.6073], ["V", "2e", 0.6891, 0.25, 0.1613], ["S", "2e", 0.1205, 0.25, 0.862], ["S", "2e", 0.5291, 0.25, 0.866], ["S", "2e", 0.7758, 0.25, 0.449]], "relaxed_in": "r²SCAN", "before_relaxation": {"source": "a calculated one from the Alexandria database", "space_group": "P2_1/m", "cell": {"a": 8.24, "b": 3.463, "c": 9.079, "beta": 115.24}, "sites": [["K", "2e", 0.2428, 0.25, 0.2574], ["Co", "2e", 0.0844, 0.25, 0.6087], ["V", "2e", 0.6994, 0.25, 0.1642], ["S", "2e", 0.1171, 0.25, 0.8622], ["S", "2e", 0.525, 0.25, 0.8668], ["S", "2e", 0.7819, 0.25, 0.4445]]}}, "values": {"formation_energy_eV_per_atom": -1.069, "energy_above_hull_meV_per_atom": 43, "cohesive_energy_eV_per_atom": 4.25, "band_gap_eV": 0.0, "states_at_fermi_level_per_eV_per_atom": 0.12, "unenhanced_sommerfeld_coefficient_mJ_per_K2_per_mol_of_atoms": 0.29, "density_g_per_cm3": 3.41, "volume_Å3_per_atom": 19.92, "magnetic_order": "ferrimagnetic", "kind_of_order_is_decided_in_this_method": false, "net_moment_μB_per_formula_unit": 0.97, "dimensions_of_bonding": 3, "is_polar": false, "nearest_neighbours_Å": {"Co–S": 2.21, "V–S": 2.41, "K–S": 3.12}, "neighbours": {"K": "7 S at 3.12 to 3.30 Å", "Co": "4 S (1 at 2.21, 2 at 2.28 and 1 at 2.33 Å), 2 Co at 2.56 Å and 2 V at 2.78 Å [CoS₄ tetrahedron, angles 101 to 113°]", "V": "6 S (1 at 2.41, 2 at 2.42 and 3 at 2.45 Å) and 2 Co at 2.78 Å [VS₆ octahedron, angles 81 to 101°]", "S1": "1 Co at 2.21 Å, 2 V at 2.42 Å and 3 K (2 at 3.21 and 1 at 3.30 Å)", "S2": "3 V at 2.45 Å and 2 K at 3.12 Å", "S3": "3 Co (2 at 2.28 and 1 at 2.33 Å), 1 V at 2.41 Å and 2 K at 3.25 Å"}, "shortest_distances_of_other_pairs_Å": {"K–K": 3.51, "V–V": 3.51, "K–Co": 3.79}, "lowest_mixture_of_other_formulas": [{"formula": "K2CoVS4", "space_group": "P-1", "share_of_atoms": 0.667, "formation_energy_eV_per_atom": -1.204, "structure_is_by_analogy": true}, {"formula": "V3S4", "space_group": "C2/m", "share_of_atoms": 0.194, "formation_energy_eV_per_atom": -1.304, "structure_is_from": "the Materials Project"}, {"formula": "CoS", "space_group": "F-43m", "share_of_atoms": 0.111, "formation_energy_eV_per_atom": -0.51, "structure_is_from": "our own calculations"}, {"formula": "Co", "share_of_atoms": 0.028}], "energy_above_that_mixture_meV_per_atom": 43}, "notes_on_the_results": {"notes": ["The states at the Fermi level are averaged over about 0.1 eV. Its bands overlap so little that this average may be what gives it most of them, so they and the Sommerfeld coefficient are only rough.", "Through its 4 S, Co shares edges with 2 Co and 2 V, and corners with 2 Co (Co–S–Co 101°) and 1 V. Through its 6 S, V shares edges with 2 Co and 4 V, and a corner with 1 Co. That count leaves out K.", "The formation energy is relative to bcc K, ferromagnetic fcc Co (lower in r²SCAN than its usual form), bcc V and orthorhombic S₈.", "The magnetic order is undecided, since the lowest states are too close to rank with confidence.", "It has no gap, as the valence and conduction bands overlap, by at least 0.11 eV.", "Its bands, in r²SCAN, touch or overlap only slightly, and that functional can close a real gap."]}, "run_times": {"relaxation_and_ground_state": ["The learned potential PET-OMat, first guess at the structure, which DFT may not use (12 atoms): 7 s on 4 vCPUs (Intel Xeon).", "r²SCAN single point, 3 runs (12 atoms): from 14 s to 26 s (both of those: 40 k-points, spin-polarised) on 4 vCPUs (Intel Xeon), summing to 63 s.", "r²SCAN single point, 52 runs (spin-polarised): from 9 s (12 atoms, 144 k-points, light settings) to 74 s (24 atoms, 210 k-points) on 16 vCPUs (Intel Xeon), summing to 22 min.", "r²SCAN relaxation (12 atoms, 168 k-points, spin-polarised, 9 steps): 3.8 min on 16 vCPUs (Intel Xeon).", "r²SCAN relaxation, 6 runs (spin-polarised): from 28 s (12 atoms, 144 k-points, 8 steps) to 82 s (24 atoms, 84 k-points, 8 steps) on 16 vCPUs (Intel Xeon), summing to 4.5 min.", "r²SCAN single point with band energies, 4 runs (12 atoms, 420 k-points, spin-polarised): from 40 s (bands at 11 k-points) to 52 s (bands at 37 k-points) on 16 vCPUs (Intel Xeon), summing to 3.1 min.", "Together these used 9.0 vCPU-hours."]}}